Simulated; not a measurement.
{"material": "amorphous C₆₂B₃₈ at 3.042 g/cm³", "nominal_atomic_percent": {"B": 38.0, "C": 62.0}, "how_its_cells_were_made": "Learned potentials (NEPs) cooled 6 melts of about 100 atoms (starting temperature 4500 to 4900 K) at 10 to 160 K/ps, at the stated density. Of several coolings of each, the amorphous one of lowest energy was annealed by the learned potential PET-MAD. The amorphous ones were 6 from NEP89. VASP, in r²SCAN+rVV10 without spin, then relaxed each glass's atoms at 0 K. Springs hindered gas molecules from forming while it was hot. The density is an input. So fast a quench leaves far more dangling bonds than a real film has, and the composition may really crystallise or unmix.", "cell": "Number 5 of 6. One cell's values scatter about the glass's.", "atoms_in_the_cell": {"B": 38, "C": 62}, "structure": {"method": "A learned potential's quench, last relaxed in r²SCAN+rVV10 by our DFT code.", "cubic_cell_side_angstrom": 8.576, "positions_angstrom": {"B": [[4.49, 0.36, 7.35], [1.24, 1.7, 3.01], [7.54, 5.95, 4.52], [2.0, 2.04, 5.26], [1.52, 6.5, 1.22], [1.78, 3.59, 6.77], [5.41, 2.92, 2.01], [1.52, 0.5, 1.72], [0.09, 6.1, 5.86], [1.51, 3.29, 2.34], [1.11, 4.35, 4.07], [1.51, 5.16, 0.03], [7.48, 5.55, 7.61], [4.02, 2.98, 6.51], [7.16, 7.56, 3.92], [4.66, 6.96, 4.18], [8.54, 6.68, 2.12], [0.22, 5.09, 1.36], [8.38, 0.57, 2.27], [0.53, 5.3, 7.17], [3.82, 7.5, 1.09], [6.17, 6.01, 2.42], [0.59, 2.07, 1.4], [4.82, 6.69, 8.15], [3.09, 6.91, 3.32], [3.92, 0.59, 0.3], [7.5, 7.31, 5.76], [3.37, 3.18, 0.38], [1.04, 7.45, 4.41], [7.16, 4.68, 0.68], [0.2, 7.66, 8.51], [3.28, 5.82, 4.99], [7.92, 1.17, 7.52], [5.84, 2.31, 8.13], [8.45, 4.29, 8.29], [5.35, 3.16, 5.07], [5.77, 0.37, 0.1], [4.0, 4.09, 3.51]], "C": [[6.28, 4.97, 6.88], [4.97, 3.15, 0.42], [5.52, 6.06, 6.26], [0.27, 4.11, 2.5], [7.36, 6.1, 1.34], [8.53, 3.24, 4.55], [5.33, 0.04, 6.11], [6.15, 7.49, 8.08], [5.35, 4.55, 4.33], [2.58, 4.26, 7.93], [0.01, 6.73, 3.57], [2.35, 8.1, 3.9], [3.94, 2.75, 2.63], [8.38, 0.86, 4.96], [5.66, 1.76, 4.47], [5.48, 0.22, 2.76], [7.65, 1.76, 1.39], [2.79, 3.28, 5.49], [5.59, 2.56, 6.59], [4.94, 8.56, 1.42], [7.62, 3.63, 3.28], [0.39, 8.14, 5.64], [4.61, 0.86, 3.95], [7.56, 1.51, 6.04], [2.78, 6.96, 5.9], [6.69, 4.87, 3.67], [5.82, 7.36, 3.2], [4.9, 5.33, 7.53], [4.45, 8.34, 4.95], [6.18, 7.43, 6.54], [3.35, 1.52, 7.11], [0.57, 5.73, 4.46], [0.66, 0.53, 7.89], [5.03, 5.14, 1.76], [0.32, 3.51, 7.01], [3.57, 1.48, 3.18], [6.83, 2.45, 2.48], [7.65, 0.44, 3.72], [2.47, 0.66, 2.94], [5.73, 4.19, 1.01], [0.58, 7.87, 1.45], [7.36, 6.81, 8.55], [1.49, 1.32, 0.34], [2.94, 6.39, 1.9], [6.98, 1.52, 0.08], [2.44, 0.83, 6.11], [3.03, 8.3, 5.25], [0.72, 1.95, 4.46], [6.09, 1.33, 5.82], [4.86, 5.72, 5.06], [3.57, 7.7, 8.05], [2.71, 4.38, 4.49], [3.64, 5.04, 1.99], [6.51, 1.29, 3.34], [2.96, 3.65, 1.84], [6.51, 3.67, 6.23], [1.33, 6.57, 8.01], [1.39, 0.02, 6.74], [2.85, 1.73, 8.53], [7.87, 3.1, 5.95], [2.3, 7.33, 7.24], [3.9, 4.31, 7.42]]}}, "density": {"method": "It's an input.", "g_per_cm3": 3.04}, "pressure": {"method": "The static pressure at that density, in r²SCAN+rVV10 by our DFT code.", "known_error": "It was within 1.5 GPa of VASP's in 19 films. It depends on the quench, and isn't a prediction of a deposited film's stress.", "caution": "Some of these results are doubtful; see the notes after them.", "gpa": 24.8, "notes_on_the_results": {"caution": ["At this density the quenched network is strongly compressed, so the values below aren't those of a film that is free of stress."]}}, "thermal_conductivity": {"method": "Calculated by the harmonic theory of Allen and Feldman, in r²SCAN+rVV10 without spin, by our plane-wave PAW DFT code. That relaxed the cell's atoms again at its volume, to 0.003 eV/Å, and found its force constants by perturbation theory, at 500 eV and the k-point (¼, ¼, ¼). They were interpolated to 4×4×4 wavevectors. The long-ranged forces of the Born charges are left out in this cell, where the filled and empty levels at that k-point, which may be a defect's, lie within 0.5 eV, and the levels there are smeared by 0.05 eV. A mode's diffusivity sums its couplings to the others by the heat flux, and we gave that sum's delta function a Gaussian's standard deviation of 2.6 meV, which is four spacings of the lower half of the modes. The modes have Bose–Einstein statistics, and the structure is frozen at every temperature. Anharmonicity, the long free paths of sound waves, any electrons' heat and a film's interfaces are left out.", "known_error": "It failed its check, and can read far too low. For 17 films of silicon nitride, silicon and carbon at room temperature, it gave a median 0.7 of the measured value, and 0.4 to 1.0 for eight in ten. It told them apart no better than one constant does. Hydrogenated silicon came out at a third of the measured value, and a bulk diamond-like carbon at under a tenth. Three carbon films read 0.8 to 1.5 at room temperature, and 0.4 to 0.9 at 100 K.", "cautions": ["Some of these results are doubtful; see the notes after them."], "at_300_k_w_per_m_k": 2.11, "along_x_y_and_z_at_300_k_w_per_m_k": [2.35, 2.06, 1.92], "by_temperature_w_per_m_k": {"100 K": 0.465, "150 K": 0.914, "200 K": 1.37, "250 K": 1.77, "300 K": 2.11, "400 K": 2.6, "500 K": 2.92, "600 K": 3.12}, "notes_on_the_results": {"cautions": ["In this cell, halving or doubling the Gaussian changes the value at 300 K by 12%.", "In this cell, halving or doubling the Gaussian changes the value at 100 K by 37%."]}}, "run_times": ["r²SCAN+rVV10 relaxation, perturbation theory and Allen–Feldman sums in our DFT code (100 atoms): 279 s on 16 vCPUs (AMD EPYC)."]}